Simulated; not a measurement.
{"step": "CH3CHC(O)CHCHCHC* → CH2CHC(O)CHCHCHC* + H*", "face": "Rh(111)", "about": "Part of a network of reactions for the thermal atomic layer deposition of Rh on itself. The slab was cut from the crystal at rev-vdW-DF2's lattice (a = 3.811 Å), and is 6.6 Å thick, with its lowest 50% of atoms held. In rev-vdW-DF2's tests of this slab with Cl, CO and an adatom, a finer k-mesh than the energies' moved an energy of adsorption by up to 0.01 eV (0.6%), a wider cell (where the site was the same) by 0.04 eV (2.1%), and more held layers by 0.06 eV (3.0%), where the percentages are of those energies' mean size. The clean slab has no moment in rev-vdW-DF2, but r²SCAN+rVV10 has a magnetic state that is 3 meV an atom lower, which isn't used.", "method": "Plane-wave PAW DFT in our DFT code. rev-vdW-DF2 made the structures and vibrations, from starts that learned potentials proposed, and r²SCAN+rVV10, optB88-vdW and RPBE are single points on those structures. optB88-vdW is close kin to rev-vdW-DF2, so their agreement shows little, and RPBE has no dispersion, so it binds large fragments too weakly. A star marks what is adsorbed. Each fragment is alone in its cell on a clean face, where a film that grows is crowded and rough. Energies are electronic, with no zero-point energy unless they say so. The slab is Rh64, with its lowest 32 atoms held, in a cell of 1.01 nm² by 25 Å, with a dipole correction. Its k-mesh is 2×2 shifted for structures and 3×3 shifted for energies, which are extrapolated from a Gaussian smearing of 0.2 eV. Each energy had a search for lower electronic states. rev-vdW-DF2's also tested for a magnet, and the other methods have spin only where it found one. Wavenumbers are with the slab held still, so by the reduced mass the stretch of a bond to one of its atoms is too low, by up to about half where that atom is much the lighter. Reactants and products are each at their lowest found, and apart, from runs that aren't among those timed here. Atoms count as bonded within 1.22 times the sum of their covalent radii plus 0.1 Å, and hollows of different stacking aren't told apart.", "search": "The learned potential PET-MAD began 18 scans and 40 guesses with the bonds half made, and refined the lowest, which it also tried at 24 other places. Another learned potential climbed from 32 copies of the lowest tops. DFT tried 4 of the lowest paths, and a lower one may exist. Moves between sites and conformers are taken to be faster than the step. One calculator jumped between all these structures, which is the likely cause of any warning on its trajectory's energy.", "known_errors": ["Against 15 barriers of small molecules on Ru, Rh, Ir and NiAl, derived from measurements (three are those of functionals that match molecular beams, one of them RPBE), the mean absolute error was 0.41 eV (46% of the mean size) in rev-vdW-DF2, 0.50 (55%) in r²SCAN+rVV10, 0.35 (39%) in optB88-vdW and 0.16 (18%) in RPBE. On average rev-vdW-DF2 put the 7 from the gas 0.56 eV (77%) too low, the 5 splittings on the surface 0.29 eV (31%) too low and the 3 recombinations 0.28 eV (22%) too high. In rev-vdW-DF2, 29 differences between them of over 0.2 eV (0.87 on average) were 58% off, and 86% had the right sign. So rev-vdW-DF2 missed our pass mark (0.2 eV and 25%, with differences under 50% off and 85% right in sign). RPBE met it. Trends between faces are barely tested. No measured case had a halogen, a precursor or a large ligand, or was on Mo or a silicide.", "A random 162 steps were searched again on PET-MAD alone, about three times as hard and from another seed. In rev-vdW-DF2 its top was over 0.1 eV lower (about 14% of a typical barrier) in 24, and that much higher in 11. Only 10 of the lower ones were converged saddles that lead to the products, and those were at most 0.5 eV lower.", "As a test of the program alone, VASP made r²SCAN+rVV10 single points on the same structures for 1099 steps of smaller fragments without spin. Its barriers differed from our DFT code's by a mean 0.004 eV (0.6% of their mean size), and by at most 0.03."], "outcome": "The top is a saddle that was converged on DFT's forces, with a negative curvature along its mode. DFT relaxations from its two sides gave the structures before and after it. Those could stop at 0.05 eV/Å, so either may be a shelf and no true minimum.", "top_above_the_reactants_eV": {"rev-vdW-DF2": 0.62, "r²SCAN+rVV10": 0.63, "optB88-vdW": 0.75, "RPBE": 0.8, "range": "0.18 eV, 26% of their mean size (0.13 eV without RPBE)"}, "reaction_energy_eV": {"rev-vdW-DF2": -0.17, "r²SCAN+rVV10": -0.24, "optB88-vdW": -0.05, "RPBE": 0.07, "range": "0.31 eV, 234% of their mean size (0.19 eV without RPBE)", "signs": "differ, but only by RPBE's"}, "rates": {"about": "By transition-state theory, at kT/h over the highest in free energy of the top and the two sides, with no tunnelling, diffusion or count of equivalent paths. Where two fragments meet, a constant is per site, and is to be multiplied by both coverages. The adsorbate's atoms vibrate harmonically on a rigid slab, with imaginary modes and those under 50 cm⁻¹ raised to that, which understates the entropy of what is loosely bound.", "°C": [200, 300, 400], "forward": {"rev-vdW-DF2_zero_point_change_to_the_top_eV": -0.13, "rev-vdW-DF2_prefactor_over_the_top_at_300_°C_per_s": "1.6e+12", "log10_rate_constant_per_s": {"rev-vdW-DF2": [7.0, 7.9, 8.6], "r²SCAN+rVV10": [6.9, 7.8, 8.5], "optB88-vdW": [5.6, 6.7, 7.6], "RPBE": [5.1, 6.3, 7.2], "range": [1.9, 1.6, 1.4], "range_without_RPBE": [1.4, 1.2, 1.0]}}, "backward": {"rev-vdW-DF2_zero_point_change_to_the_top_eV": -0.02, "rev-vdW-DF2_prefactor_over_the_top_at_300_°C_per_s": "1.2e+13", "log10_rate_constant_per_s": {"rev-vdW-DF2": [4.8, 6.3, 7.3], "r²SCAN+rVV10": [4.0, 5.6, 6.8], "optB88-vdW": [4.7, 6.2, 7.3], "RPBE": [5.5, 6.9, 7.8], "range": [1.5, 1.3, 1.0], "range_without_RPBE": [0.8, 0.7, 0.5]}}}, "in_rev-vdW-DF2": {"apart": {"CH3CHC(O)CHCHCHC*": "C to 3 Rh; C to 1 Rh (×3); O to 1 Rh", "CH2CHC(O)CHCHCHC*": "C to 3 Rh; C to 1 Rh (×6); O to 1 Rh", "H*": "H to 3 Rh"}, "along_the_path": {"before": {"eV_against_the_top_on_the_structures_mesh": 0.0, "parting_C12–H14_Å": 1.21, "bonded": "C to 3 Rh; C to 1 Rh (×5); O to 1 Rh; C to 2 Rh; H to 1 Rh"}, "top": {"eV_against_the_top_on_the_structures_mesh": 0.0, "parting_C12–H14_Å": 1.29, "bonded": "C to 3 Rh; C to 1 Rh (×6); O to 1 Rh; H to 1 Rh"}, "after": {"eV_against_the_top_on_the_structures_mesh": -0.49, "parting_C12–H14_Å": 2.46, "bonded": "C to 3 Rh; C to 1 Rh (×6); O to 1 Rh; H to 3 Rh"}}, "at_the_top": {"bonds_to_the_slab_Å": {"C1–Rh(s)": [1.96, 1.99, 2.04], "C2–Rh(s)": [2.28], "C4–Rh(s)": [2.15], "C6–Rh(s)": [2.24], "C8–Rh(s)": [2.24], "O9–Rh(s)": [2.06], "C10–Rh(s)": [2.27], "C12–Rh(s)": [2.29], "H14–Rh(s)": [1.77]}, "own_bonds_Å": {"C1–C2": 1.42, "C2–C4": 1.48, "C4–C6": 1.48, "C6–C8": 1.45, "C8–O9": 1.32, "C8–C10": 1.47, "C10–C12": 1.47, "C12–H14": 1.29}, "bader_charge_e": -0.76, "bader_charges_e": {"C1": -0.35, "C2": -0.06, "C4": -0.07, "C6": -0.09, "C8": 0.61, "O9": -1.03, "C10": -0.1, "C12": -0.08}, "work_function_eV": {"clean": 5.43, "with_it": 4.46}, "d_band_centre_of_the_bonded_atoms_when_clean_eV": -1.77, "largest_move_of_a_slab_atom_Å": 0.24, "wavenumbers_cm-1": "149i 114 127 168 256 305 308 325 342 361 383 410 435 470 511 600 618 666 747 751 768 851 867 927 936 962 1050 1090 1110 1150 1172 1231 1234 1276 1296 1338 1374 1387 1529 2981 2997 3015 3016 3030 3067", "structure_Å": "C1 0.00 0.00 1.27; C2 -0.53 -1.03 2.10; H3 -1.31 -0.82 2.85; C4 0.10 -2.37 2.10; H5 -0.45 -3.14 2.67; C6 1.57 -2.55 2.10; H7 2.20 -1.74 2.49; C8 2.10 -3.91 2.10; O9 1.27 -4.94 2.07; C10 3.53 -4.20 2.16; H11 4.20 -3.36 2.42; C12 3.98 -5.55 2.52; H13 3.18 -6.16 2.97; H14 4.34 -6.38 1.61; H15 4.92 -5.57 3.08; Rh(s) -1.50 -0.69 0.07; Rh(s) 1.32 -0.63 -0.02; Rh(s) -0.09 1.65 0.17; Rh(s) -0.19 -2.98 0.06; Rh(s) 2.51 -2.96 0.12; Rh(s) 1.17 -5.34 0.05; Rh(s) 3.96 -5.32 0.24"}}, "run_times": ["a search for a fragment's poses with the learned potential PET-MAD (79 atoms): 761 s on 16 vCPUs (Intel Xeon).", "a search for a step's saddles with the learned potential PET-MAD (79 atoms): 773 s on 16 vCPUs (AMD EPYC).", "rev-vdW-DF2 search for a saddle and its ends in our DFT code, with the learned potential PET-MAD choosing the steps, 2 runs (79 atoms): 615 to 750 s each on 16 vCPUs (AMD EPYC, Intel Xeon).", "rev-vdW-DF2 relaxation of a slab in our DFT code (64 atoms): 27 s on 16 vCPUs (AMD EPYC).", "rev-vdW-DF2 single point on a slab in our DFT code, with a search for lower electronic states, 3 runs (64 to 79 atoms): 18 to 652 s each on 16 vCPUs (AMD EPYC, Intel Xeon).", "r²SCAN+rVV10 single point on a slab in our DFT code, with a search for lower electronic states, 2 runs (64 to 79 atoms): 101 to 571 s each on 16 vCPUs (AMD EPYC, Intel Xeon).", "optB88-vdW single point on a slab in our DFT code, with a search for lower electronic states, 2 runs (64 to 79 atoms): 40 to 160 s each on 16 vCPUs (AMD EPYC, Intel Xeon).", "RPBE single point on a slab in our DFT code, with a search for lower electronic states, 2 runs (64 to 79 atoms): 29 to 67 s each on 16 vCPUs (AMD EPYC).", "searches for saddles and their ends with a learned potential, and not DFT (79 atoms): 14 s on one shared H100.", "rev-vdW-DF2 force constants of an adsorbate by finite differences in our DFT code, 3 runs (79 atoms): 479 to 1,361 s each on 16 vCPUs (AMD EPYC, Intel Xeon)."]}